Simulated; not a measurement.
{"formula": "KNa3Zr2Se6", "space_group": "C2/m", "property": "orbital make-up of the electronic states", "method": {"name": "r²SCAN+rVV10, with Löwdin's projections of the states", "program": "our DFT code", "known_error": "In our tests on 61 crystals, our DFT code and VASP agreed within 0.05 eV on a centre and 1 point on a share nine times in ten, but another choice of orbitals often changes a share by 10 to 60% of itself, and typically moves a centre by 0.1 eV, or by 0.3 for an early metal's d and 0.7 for a metal's p."}, "notes": ["Our DFT code projects the states on free atoms' orbitals, made orthogonal by Löwdin's method, and our own script averages over energy, so counts and shares are approximate.", "A shell's centre is the mean energy of the middle 80% of its filled states, over all its element's atoms, and its marks are the means around their 10% and 90% points. Its count includes its share of the bonds, so a formally empty shell has one too.", "Energies are from the valence-band top, and states are counted down to −17 eV. A shell may have gaps between its marks, so its centre is a mean and needn't be a level. Weight in a distant band can pull a mark far out, and the centre too.", "The shares of the highest filled and the lowest empty state are means over any states that are degenerate with them. Those within 0.3 eV can differ, since a flatter band nearby can outweigh that state.", "The rest of the states lies in shells that aren't named, such as most elements' outer s, or in no orbital, as between the atoms. Most metals' empty p shells aren't projected on, so their neighbours' counts and shares take in part of that weight.", "These states are calculated without spin–orbit coupling, which would split Se 4p.", "The remaining notes are on the crystal's structure and ground state.", "The gap in r²SCAN+rVV10 is typically 20 to 30% too narrow, by our tests."], "structure": {"cell": {"a": 7.088, "b": 12.332, "c": 7.242, "beta": 109.92}, "sites": [["K", "2a", 0, 0, 0], ["Na", "2d", 0, 0.5, 0.5], ["Na", "4h", 0, 0.1515, 0.5], ["Zr", "4g", 0, 0.33, 0], ["Se", "4i", 0.2988, 0, 0.772], ["Se", "8j", 0.2321, 0.3111, 0.7696]], "relaxed_in": "r²SCAN+rVV10", "starting_structure": "a calculated one, made by putting other elements into a structure from the Materials Project or the Crystallography Open Database and relaxing it with the learned potential PET-OMat"}, "values": {"filled_shells": {"K 3p": {"electrons_per_atom": 6.0, "centre_eV": -12.68, "lower_mark_eV": -12.9, "upper_mark_eV": -11.7}, "Zr 4d": {"electrons_per_atom": 2.6, "centre_eV": null, "lower_mark_eV": null, "upper_mark_eV": -1.1}, "Se 4p": {"electrons_per_atom": 4.9, "centre_eV": -1.77, "lower_mark_eV": -3.2, "upper_mark_eV": -0.5}}, "shares_within_0.3_eV_of_the_valence_band_top_percent": {"Se 4p": 95, "Zr 4d": 2, "the rest": 2}, "shares_within_0.3_eV_of_the_conduction_band_bottom_percent": {"Zr 4d": 78, "Se 4p": 12, "the rest": 10}, "shares_of_the_highest_filled_state_percent": {"Se 4p": 98, "Zr 4d": 1, "the rest": 1}, "shares_of_the_lowest_empty_state_percent": {"Zr 4d": 72, "Se 4p": 8, "the rest": 20}}, "ground_state": {"method": "r²SCAN+rVV10", "program": "our DFT code", "energy_above_hull_meV_per_atom": 26, "magnetic_order": "none"}, "notes_on_the_results": {"notes": ["Part of Zr 4d lies far down, among the s bands, which pull its lower mark down to −8.2 eV, and can pull its centre too, which comes out at −2.56 eV, so neither is given as a value.", "The highest energy at which K 3p holds most of the states is −12.76 eV, and the next band begins 0.10 eV above that."]}, "run_times": {"this_property": ["Our DFT code, r²SCAN+rVV10 single point with density of states (12 atoms, 100 k-points, 800-point k-mesh for the density of states): 54 s on 16 vCPUs (Intel Xeon)."]}}